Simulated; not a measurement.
{"material": "amorphous Ge₂₁Sb₁₃Te₆₆", "nominal_atomic_percent": {"Ge": 21.0, "Sb": 13.0, "Te": 66.0}, "how_its_cells_were_made": "A learned potential (a NEP) cooled 6 melts of about 100 atoms (starting temperature 1200 K) at 0.7 to 2.1 K/ps, under 0.3 GPa, and another, PET-MAD, annealed them. VASP, in r²SCAN+rVV10 without spin, then relaxed each glass's atoms and volume at 0 K. The melts were cooled under a load, which was chosen to bring six trial glasses near their measured densities. So fast a quench leaves more disorder than a real glass has, and the composition may really crystallise or unmix.", "cells": 6, "density": {"method": "The volume that VASP's r²SCAN+rVV10 gave after the learned potential's quench.", "known_error": "It was about 4% under the measured density in 32 chalcogenide glasses and films.", "g_per_cm3": 5.57}, "thermal_conductivity": {"method": "Calculated by the harmonic theory of Allen and Feldman, in r²SCAN+rVV10 without spin, by our plane-wave PAW DFT code. That relaxed each cell's atoms again at its volume, to 0.003 eV/Å, and found its force constants by perturbation theory, at 300 eV and Γ. They were interpolated to 4×4×4 wavevectors, with the long-ranged forces of the Born charges. Those forces are left out in cells 1, 4, 5 and 6, where the filled and empty levels at that k-point, which may be a defect's, lie within 0.5 eV, and the levels there are smeared by 0.05 eV. A mode's diffusivity sums its couplings to the others by the heat flux, and we gave that sum's delta function a Gaussian's standard deviation of 0.27 to 0.28 meV, which is four spacings of the lower half of the modes. The modes have Bose–Einstein statistics, and the structure is frozen at every temperature. Anharmonicity, the long free paths of sound waves, any electrons' heat and a film's interfaces are left out.", "known_error": "It usually reads low, and it failed its check on changes. For about 35 chalcogenide glasses and films at room temperature, it gave a median of about 0.75 of the measured value, and 0.6 to 1.15 for eight in ten. Most bulk selenides read about 0.7, as did Ge₂Sb₂Te₅, the best-measured film, while one laboratory's films and two Te-rich glasses mostly read high. It followed the changes among bulk Ge–Ga–Se glasses, but among like tellurides it did worse than assuming none. Other temperatures are unchecked, and many such glasses soften or crystallise below 600 K.", "numerical_tests": "In tests on about ten chalcogenide cells, another k-point moved the value at 300 K by up to 4%, and the recommended 500 eV by about 1% at most. Leaving out the Born charges' forces lowered it by 2 to 6%. VASP's force constants, with our own sum, gave 7% more in one cell. Twice the atoms moved GeSe₂'s by −1 ± 3%.", "at_300_k_w_per_m_k": 0.14, "its_standard_error_over_the_cells": 0.004, "by_cell_at_300_k_w_per_m_k": {"1": 0.153, "2": 0.136, "3": 0.143, "4": 0.137, "5": 0.126, "6": 0.143}, "thermal_diffusivity_at_300_k_mm2_per_s": 0.119, "by_temperature_w_per_m_k": {"100 K": 0.132, "150 K": 0.136, "200 K": 0.138, "250 K": 0.139, "300 K": 0.14, "400 K": 0.14, "500 K": 0.14, "600 K": 0.14}}, "minimum_thermal_conductivity": {"method": "Cahill and Pohl's formula, for comparison, with the speeds of sound from Voigt's averages of VASP's r²SCAN+rVV10 elastic constants. For those a learned potential proposed how the ions follow a strain.", "known_error": "It reads high. For about 35 chalcogenides, the value at 300 K was a median 1.3 times the measured one, and 1.1 to 2.1 for eight in ten. Such cells' Young's moduli average about 14% under the measured ones, so the speeds are probably a little low.", "longitudinal_and_transverse_speeds_km_per_s": [2.24, 1.2], "at_300_k_w_per_m_k": 0.24, "at_high_temperature_w_per_m_k": 0.24}, "thermodynamics": {"method": "Our harmonic sums over the same r²SCAN+rVV10 modes of our DFT code, at constant volume.", "known_error": "They weren't checked against measurements. They leave out anharmonicity, expansion, the glass transition and the configurational entropy.", "heat_capacity_j_per_g_k": {"100 K": 0.176, "150 K": 0.196, "200 K": 0.204, "250 K": 0.208, "300 K": 0.211, "400 K": 0.213, "500 K": 0.214, "600 K": 0.215}, "vibrational_entropy_at_300_k_j_per_k_and_mole_of_atoms": 48.6, "zero_point_energy_mev_per_atom": 18.8}, "vibrations": {"method": "Our sums over the same harmonic r²SCAN+rVV10 modes and Allen–Feldman diffusivities of our DFT code, with the cells pooled. A participation ratio is 1 where all atoms share a mode's energy equally.", "known_error": "They weren't checked against measurements. In four cells of various glasses, VASP's wavenumbers agreed within about 5 cm⁻¹ (root mean square). So small a cell describes the lowest band poorly, and overstates a localised mode's participation ratio.", "columns": ["per cent of the modes", "their mean diffusivity in mm²/s", "per cent of the conductivity at 300 K", "their mean participation ratio at Γ", "per cent of the infrared intensity at Γ, by the Born charges of cells 2 and 3"], "by_wavenumber_per_cm": {"0 to 20": [3.3, 0.473, 13.5, 0.43, 1.8], "20 to 40": [12.3, 0.272, 28.7, 0.48, 4.4], "40 to 60": [16.3, 0.181, 25.4, 0.48, 8.6], "60 to 80": [15.8, 0.126, 17.1, 0.45, 10.8], "80 to 100": [10.0, 0.074, 6.3, 0.32, 10.4], "100 to 120": [5.8, 0.042, 2.0, 0.16, 13.5], "120 to 140": [8.6, 0.044, 3.2, 0.21, 16.2], "140 to 160": [8.3, 0.033, 2.2, 0.17, 9.1], "160 to 180": [7.0, 0.017, 1.0, 0.1, 7.5], "180 to 200": [3.0, 0.006, 0.1, 0.05, 5.1], "200 to 220": [4.6, 0.006, 0.2, 0.05, 6.2], "220 to 240": [4.2, 0.006, 0.2, 0.04, 5.3], "240 to 260": [0.8, 0.002, 0.0, 0.03, 1.2], "260 to 280": [0.1, 0.0, 0.0, 0.03, 0.1]}}, "notes_on_the_results": {"remarks": ["1 of the 6 melts showed Bragg peaks at first, and ended amorphous only when cooled again, faster."]}, "run_times": ["r²SCAN+rVV10 relaxation, perturbation theory and Allen–Feldman sums in our DFT code, 4 runs (98 to 102 atoms): 983 to 3,193 s each on 16 vCPUs (AMD EPYC).", "r²SCAN+rVV10 relaxation, perturbation theory with a field and Allen–Feldman sums in our DFT code, 2 runs (98 to 102 atoms): 2,989 to 4,128 s each on 16 vCPUs (AMD EPYC)."]}